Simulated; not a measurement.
{"material": "amorphous Sc₀.₉Mg₀.₁O₁.₄₅ on GaN", "family": "amorphous insulators on GaN and silicon carbide", "design": {"channel": "GaN", "host": "Sc", "guest": "Mg", "share": 0.1, "nitrogen": 0}, "what": "one cell of amorphous Sc₀.₉Mg₀.₁O₁.₄₅", "formula": "Mg4Sc40O64", "method": "Quenched from the melt with the learned potential PET-MAD, which also gave the vibrations, and relaxed with its cell in r²SCAN (our DFT code). The gap with vibrations is from one snapshot, so its difference from the gap at rest is noisy. A gap is at Γ. It passes over one filled level for every 20 anions, and up to as many empty ones that are spread over fewer than ten atoms. Our DFT code is version 0.2.0, and VASP is version 6.6.1, in our patched build r10. PET-MAD gives forces in two ways, as the gradient of its energy and by a quicker direct prediction, which needn't agree with it. This cell was quenched with the gradient, and the glasses in the method's own check against measurements with the direct forces. The optical permittivity is from r²SCAN in VASP.", "check_against_measurements": {"summary": "Barriers for holes were compared with 18 photoemission values from three groups, mostly of simple oxides on GaN. A change of insulator within one group's values was 0.63 eV off, against 1.03 eV for predicting no change, but among the metal oxides alone it was hardly better than predicting no change. Barriers for electrons failed the same check (1.6 eV off, no better than no change), and oxynitrides, the interface's own dipole and the other properties are unchecked.", "properties": {"barrier for holes": {"bar": "missed, with an error in a change of 0.63 eV, where 0.5 was allowed and predicting no change gives 1.03", "least_change_taken_as_resolved": "0.65 eV"}}, "failed": {"barrier for electrons": "an error in a change of 1.63 eV, against a bar of 0.50 and 1.60 for predicting no change"}}, "known_limit": "Against 12 measured cases on GaN and SiC, ten of this method's conduction edges were within about 0.8 eV, as often high as low. MgO's was about 3 eV too low, and that of an oxide of Al and Ti 1.5 eV too high. So a change in the barrier for electrons between insulators was no better than predicting none.", "caveats": ["By our own rule, a cell is partly crystallised if its cations' strongest Bragg peak is over half a perfect crystal's. Glassy ones have 0.15 to 0.4 of it, and some lie between.", "The hybrid's gaps of these glasses can miss those of real films by about 2 eV either way. Silica's is 9.9 eV against a measured 8.9 (Afanas'ev and Stesmans, 2000), and MgO's barriers on GaN are 2.3 eV for holes and 0.1 for electrons, against a measured 1.2 and 2.8 (Supardan and colleagues, 2019)."], "quench_ps": 14.1, "partly_crystallised": false, "density_g_cm3": 3.725, "optical_permittivity_zz": 4.194, "gap_ev": {"r2scan": 4.285, "hse06": 5.524, "dielectric_dependent_pbe0": 6.173, "dielectric_dependent_pbe0_with_vibrations": 6.163}, "cations": {"Mg": {"anions_around": 4.75, "median_bond_angstrom": 2.032}, "Sc": {"anions_around": 6.025, "median_bond_angstrom": 2.11}}, "largest_force_left_ev_angstrom": 0.039, "structure_from_learned_potential": {"lattice_angstrom": [[10.925, 0.0, 0.0], [0.0, 10.925, 0.0], [0.0, 0.0, 10.925]], "sites_fractional": [["Sc", 0.3356, 0.3952, 0.4111], ["O", 0.6844, 0.9081, 0.738], ["O", 0.0189, 0.8793, 0.2125], ["Sc", 0.8235, 0.3481, 0.8687], ["Sc", 0.1285, 0.2074, 0.373], ["O", 0.0664, 0.0283, 0.4056], ["O", 0.8689, 0.6874, 0.7242], ["Sc", 0.5303, 0.596, 0.0828], ["O", 0.5157, 0.2962, 0.9299], ["O", 0.3653, 0.7892, 0.8861], ["O", 0.3879, 0.7013, 0.1354], ["O", 0.2781, 0.2911, 0.2803], ["O", 0.8732, 0.5176, 0.5101], ["O", 0.1101, 0.7455, 0.8993], ["Sc", 0.8419, 0.1549, 0.5879], ["Mg", 0.3695, 0.3776, 0.0438], ["Sc", 0.5071, 0.6457, 0.5359], ["O", 0.7443, 0.3655, 0.2349], ["Sc", 0.5716, 0.0206, 0.6404], ["Sc", 0.8209, 0.8418, 0.6414], ["O", 0.2214, 0.9951, 0.6085], ["Sc", 0.1715, 0.0941, 0.0229], ["Sc", 0.3728, 0.1469, 0.2157], ["Sc", 0.1765, 0.945, 0.2706], ["O", 0.0972, 0.1201, 0.1939], ["O", 0.9876, 0.762, 0.4844], ["O", 0.3226, 0.2039, 0.0411], ["Sc", 0.8207, 0.5227, 0.1219], ["O", 0.5017, 0.4241, 0.1613], ["O", 0.7937, 0.8243, 0.2924], ["O", 0.2062, 0.4467, 0.0637], ["O", 0.6291, 0.4999, 0.5107], ["Sc", 0.5938, 0.324, 0.5891], ["Sc", 0.912, 0.0635, 0.8878], ["O", 0.8059, 0.9407, 0.0126], ["Sc", 0.8581, 0.6743, 0.3959], ["O", 0.7111, 0.7383, 0.5141], ["O", 0.8685, 0.6836, 0.0496], ["O", 0.1078, 0.5188, 0.6169], ["Sc", 0.9051, 0.9726, 0.3197], ["Mg", 0.278, 0.4621, 0.6953], ["O", 0.4497, 0.3974, 0.6838], ["Mg", 0.3379, 0.6794, 0.3077], ["Sc", 0.6482, 0.1725, 0.3464], ["Sc", 0.9391, 0.2311, 0.136], ["Sc", 0.0617, 0.9205, 0.553], ["O", 0.7748, 0.2006, 0.9968], ["Sc", 0.1023, 0.5026, 0.2101], ["O", 0.5299, 0.0034, 0.9543], ["O", 0.964, 0.4507, 0.8043], ["Sc", 0.5457, 0.4598, 0.8275], ["Sc", 0.1449, 0.9093, 0.81], ["Sc", 0.2632, 0.1625, 0.6704], ["O", 0.5135, 0.3009, 0.4096], ["Sc", 0.7532, 0.5659, 0.6418], ["O", 0.4677, 0.7831, 0.404], ["O", 0.2316, 0.2875, 0.526], ["O", 0.8542, 0.9828, 0.5118], ["O", 0.9449, 0.4051, 0.0473], ["O", 0.8026, 0.1053, 0.2416], ["O", 0.4369, 0.1305, 0.7019], ["O", 0.3321, 0.6148, 0.593], ["O", 0.6701, 0.6165, 0.2127], ["O", 0.1493, 0.7717, 0.6669], ["O", 0.2994, 0.9733, 0.1249], ["O", 0.2291, 0.8111, 0.4013], ["O", 0.5583, 0.1668, 0.1797], ["O", 0.5804, 0.6335, 0.7276], ["O", 0.0186, 0.328, 0.2769], ["O", 0.3144, 0.05, 0.3615], ["Sc", 0.156, 0.6547, 0.5049], ["O", 0.2498, 0.0638, 0.8489], ["Sc", 0.3575, 0.9193, 0.4843], ["Sc", 0.6296, 0.3172, 0.0786], ["Sc", 0.5577, 0.794, 0.8129], ["O", 0.0508, 0.9629, 0.9612], ["O", 0.6731, 0.1646, 0.657], ["Sc", 0.4389, 0.8659, 0.0563], ["Sc", 0.2551, 0.6358, 0.9865], ["O", 0.1781, 0.3052, 0.765], ["O", 0.1957, 0.5373, 0.8406], ["O", 0.5789, 0.0193, 0.448], ["O", 0.5912, 0.9064, 0.1811], ["O", 0.9265, 0.5505, 0.2756], ["O", 0.9824, 0.2593, 0.5062], ["O", 0.4437, 0.5485, 0.3768], ["Sc", 0.8807, 0.3817, 0.3893], ["Sc", 0.0371, 0.3544, 0.6539], ["O", 0.7499, 0.2673, 0.4646], ["O", 0.5952, 0.7471, 0.9893], ["Sc", 0.1003, 0.3854, 0.9255], ["O", 0.4226, 0.5307, 0.9469], ["Sc", 0.4262, 0.1373, 0.8924], ["O", 0.2048, 0.5448, 0.3588], ["Sc", 0.0161, 0.7895, 0.0542], ["Sc", 0.0439, 0.6281, 0.7656], ["Sc", 0.6748, 0.0481, 0.0753], ["Mg", 0.3219, 0.7425, 0.7166], ["O", 0.9762, 0.9569, 0.726], ["O", 0.6945, 0.4645, 0.982], ["O", 0.9048, 0.2138, 0.7539], ["O", 0.4537, 0.8531, 0.6465], ["Sc", 0.7348, 0.7901, 0.1081], ["O", 0.7074, 0.4076, 0.7333], ["O", 0.0268, 0.2011, 0.9701], ["Sc", 0.6253, 0.8597, 0.3657], ["Sc", 0.5951, 0.4638, 0.326], ["O", 0.1337, 0.6667, 0.1278]]}, "structure_after_r2scan": {"lattice_angstrom": [[10.983, 0.034, 0.09], [0.034, 10.925, 0.268], [0.09, 0.268, 10.853]], "sites_fractional": [["Sc", 0.346, 0.3853, 0.3986], ["O", 0.6722, 0.9013, 0.7342], ["O", 0.0192, 0.8835, 0.2078], ["Sc", 0.8225, 0.3497, 0.8744], ["Sc", 0.1356, 0.2017, 0.3692], ["O", 0.0642, 0.0248, 0.4], ["O", 0.8691, 0.6861, 0.7218], ["Sc", 0.5307, 0.5925, 0.0786], ["O", 0.5358, 0.2892, 0.9268], ["O", 0.3624, 0.785, 0.8871], ["O", 0.3888, 0.697, 0.1354], ["O", 0.2927, 0.291, 0.2611], ["O", 0.8851, 0.5016, 0.5244], ["O", 0.1075, 0.7504, 0.8955], ["Sc", 0.8483, 0.1465, 0.5972], ["Mg", 0.3525, 0.3782, 0.0819], ["Sc", 0.5054, 0.6298, 0.5393], ["O", 0.7449, 0.3614, 0.2387], ["Sc", 0.5633, 0.0221, 0.6386], ["Sc", 0.8106, 0.8399, 0.6421], ["O", 0.2121, 0.0, 0.6087], ["Sc", 0.1746, 0.0973, 0.0164], ["Sc", 0.3759, 0.1352, 0.2059], ["Sc", 0.1748, 0.9433, 0.2672], ["O", 0.1071, 0.124, 0.1901], ["O", 0.9913, 0.7627, 0.4736], ["O", 0.3245, 0.2095, 0.0307], ["Sc", 0.8195, 0.5219, 0.1211], ["O", 0.503, 0.4221, 0.1703], ["O", 0.7926, 0.8185, 0.2909], ["O", 0.1941, 0.4522, 0.0662], ["O", 0.6409, 0.4965, 0.5094], ["Sc", 0.5961, 0.3178, 0.5972], ["Sc", 0.9127, 0.0691, 0.8926], ["O", 0.8047, 0.9453, 0.0114], ["Sc", 0.8614, 0.672, 0.3991], ["O", 0.7168, 0.7328, 0.5168], ["O", 0.8684, 0.6863, 0.0503], ["O", 0.1089, 0.5251, 0.618], ["Sc", 0.9038, 0.9657, 0.3202], ["Mg", 0.2744, 0.4654, 0.6924], ["O", 0.4501, 0.4073, 0.6812], ["Mg", 0.347, 0.6788, 0.3113], ["Sc", 0.6549, 0.1741, 0.3499], ["Sc", 0.9419, 0.2314, 0.1387], ["Sc", 0.0541, 0.9213, 0.5547], ["O", 0.7784, 0.2035, 0.0047], ["Sc", 0.0998, 0.508, 0.2161], ["O", 0.5263, 0.0115, 0.956], ["O", 0.9623, 0.4558, 0.8063], ["Sc", 0.541, 0.457, 0.8301], ["Sc", 0.1442, 0.9183, 0.8042], ["Sc", 0.2584, 0.1665, 0.6659], ["O", 0.5223, 0.3, 0.4168], ["Sc", 0.7565, 0.562, 0.6443], ["O", 0.4718, 0.7794, 0.4121], ["O", 0.2389, 0.2815, 0.5101], ["O", 0.8537, 0.9781, 0.5113], ["O", 0.9396, 0.4044, 0.0459], ["O", 0.8062, 0.1042, 0.245], ["O", 0.4366, 0.1467, 0.6902], ["O", 0.3291, 0.6231, 0.5925], ["O", 0.6686, 0.6142, 0.2086], ["O", 0.1444, 0.7765, 0.6618], ["O", 0.3012, 0.9726, 0.1226], ["O", 0.2361, 0.8098, 0.396], ["O", 0.5604, 0.1641, 0.1844], ["O", 0.579, 0.6295, 0.7264], ["O", 0.0222, 0.3258, 0.2781], ["O", 0.3093, 0.0504, 0.3594], ["Sc", 0.1579, 0.6573, 0.4989], ["O", 0.2534, 0.0672, 0.844], ["Sc", 0.3542, 0.9161, 0.4847], ["Sc", 0.6288, 0.3181, 0.0828], ["Sc", 0.548, 0.786, 0.8078], ["O", 0.0545, 0.9681, 0.9586], ["O", 0.6758, 0.1549, 0.6631], ["Sc", 0.4389, 0.8641, 0.0534], ["Sc", 0.2534, 0.6366, 0.9873], ["O", 0.1725, 0.3115, 0.7556], ["O", 0.1982, 0.5439, 0.838], ["O", 0.5797, 0.0174, 0.4473], ["O", 0.5889, 0.9033, 0.1804], ["O", 0.9217, 0.5465, 0.2801], ["O", 0.9892, 0.2521, 0.5126], ["O", 0.4482, 0.544, 0.3828], ["Sc", 0.8842, 0.3752, 0.3945], ["Sc", 0.0238, 0.3663, 0.6505], ["O", 0.7556, 0.2603, 0.4712], ["O", 0.593, 0.7507, 0.9872], ["Sc", 0.1003, 0.3882, 0.9228], ["O", 0.4186, 0.5229, 0.9545], ["Sc", 0.4299, 0.1492, 0.8845], ["O", 0.2095, 0.5438, 0.3572], ["Sc", 0.0142, 0.7938, 0.0521], ["Sc", 0.0435, 0.6342, 0.7647], ["Sc", 0.6694, 0.0498, 0.0719], ["Mg", 0.3128, 0.7401, 0.719], ["O", 0.9696, 0.9693, 0.7248], ["O", 0.6903, 0.4714, 0.9861], ["O", 0.8992, 0.2204, 0.7591], ["O", 0.4417, 0.862, 0.6518], ["Sc", 0.7308, 0.7886, 0.1067], ["O", 0.7044, 0.4045, 0.7382], ["O", 0.029, 0.206, 0.9691], ["Sc", 0.6256, 0.8586, 0.368], ["Sc", 0.6024, 0.4645, 0.3284], ["O", 0.1321, 0.6721, 0.1284]]}, "run_times": ["r²SCAN and HSE06 on the channel's crystal in our DFT code (4 atoms): 11 s on 16 vCPUs (Intel Xeon).", "melt and quench of the insulator on the channel with PET-MAD, 10 runs (292 atoms): 601 to 1,664 s each on 16 vCPUs (AMD EPYC, Intel Xeon).", "r²SCAN relaxation of the stack in our DFT code, 10 runs (382 atoms): 345 to 812 s each on 16 vCPUs (AMD EPYC, Intel Xeon).", "melt, quench and vibrations of the glass with PET-MAD, on its energy's gradient, 6 runs (108 atoms): 1,767 to 1,915 s each on 4 vCPUs (Intel Xeon).", "r²SCAN relaxation of the glass in our DFT code, 6 runs (108 atoms): 91 to 303 s each on 16 vCPUs (AMD EPYC, Intel Xeon).", "levels of the glass in our DFT code, once with HSE06 and twice with dielectric-dependent PBE0, 6 runs (108 atoms): 228 to 357 s each on 16 vCPUs (AMD EPYC)."]}